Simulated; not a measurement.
{"fragment": "SiF3I", "formula": "SiF3I", "face": "Mo₅Si₃(110)", "about": "Part of a network of reactions for the thermal atomic layer deposition of Mo5Si3 on itself. The slab was cut from the crystal at rev-vdW-DF2's lattice (a = 9.661, c = 4.905 Å), and is 6.8 Å thick, with its lowest 39% of atoms held and Si outermost. In rev-vdW-DF2 it had the lowest surface energy of 18 endings of 3 low-index faces that aren't polar, each in its smallest cell, at chemical potentials midway between those of the film's equilibria with its two neighbouring solids. In rev-vdW-DF2's tests of this slab with Cl, CO and an adatom, a finer k-mesh than the energies' moved an energy of adsorption by up to 0.01 eV (0.7%), a wider cell (where the site was the same) by 0.010 eV (0.5%), and more held layers by 0.11 eV (5.8%), where the percentages are of those energies' mean size.", "method": "Plane-wave PAW DFT. rev-vdW-DF2 made the structures and vibrations, from starts that learned potentials proposed, and r²SCAN+rVV10, optB88-vdW and RPBE are single points on those structures. optB88-vdW is close kin to rev-vdW-DF2, so their agreement shows little, and RPBE has no dispersion, so it binds large fragments too weakly. A star marks what is adsorbed. Each fragment is alone in its cell on a clean face, where a film that grows is crowded and rough. Energies are electronic, with no zero-point energy unless they say so. The slab is Mo30Si24, with its lowest 21 atoms held, in a cell of 1.01 nm² by 25 Å, with a dipole correction. Its k-mesh is 2×2 shifted for structures and 3×3 for energies, which are extrapolated from a Gaussian smearing of 0.2 eV. Each energy had a search for lower electronic states. rev-vdW-DF2's also tested for a magnet, and the other methods have spin only where it found one. Free molecules and solids were relaxed in rev-vdW-DF2 too, in cells and meshes of their own, and each method has one cutoff for them and the slab. Atoms count as bonded within 1.22 times the sum of their covalent radii plus 0.1 Å, and hollows of different stacking aren't told apart. Wavenumbers are with the slab held still, so by the reduced mass the stretch of a bond to one of its atoms is too low, by up to about half where that atom is much the lighter.", "search": "The learned potential PET-MAD relaxed 112 starts, which were made by bringing the free molecule down onto the face, so a form that lies behind a barrier isn't among them. It then tried 96 changes to the lowest. Another learned potential relaxed 144 more starts. DFT relaxed 5 of the proposed structures.", "known_errors": ["Against 9 binding energies of H, O and small molecules on Ru, Rh and Ir, derived from measurements, the mean absolute error was 0.33 eV (29% of the mean size) in rev-vdW-DF2, 0.49 (43%) in r²SCAN+rVV10, 0.33 (29%) in optB88-vdW and 0.29 (25%) in RPBE. In rev-vdW-DF2, all of them were too strong. RPBE's error is mostly that of NH₃ and two alkanes, which it binds too weakly or not at all. In rev-vdW-DF2, 7 differences between them of over 0.2 eV (0.61 on average) were 25% off, and 100% had the right sign. So rev-vdW-DF2 missed our pass mark (0.2 eV and 25%, with differences under 50% off and 85% right in sign). Trends between faces are barely tested. No measured case had a halogen, a precursor or a large ligand, or was on Mo or a compound.", "A random 75 early fragments were searched again, about three times as hard and from another seed. In rev-vdW-DF2 that found a state over 0.1 eV lower (3% of a mean formation energy) in 6 of them, by at most 0.8 eV. The larger ones among them had had about 50 to 65 starts on PET-MAD, where later ones have 112."], "adsorption_energy_eV": {"reaction": "SiF3I(g) → SiF3I*", "rev-vdW-DF2": -0.38, "r²SCAN+rVV10": -0.42, "optB88-vdW": -0.4, "RPBE": 0.49, "range": "0.91 eV, 215% of their mean size (0.04 eV without RPBE)", "signs": "differ, but only by RPBE's"}, "formation_energy_eV": {"reaction": "3 HF(g) + SiH4(g) + HI(g) → SiF3I* + 4 H2(g)", "rev-vdW-DF2": -4.8, "r²SCAN+rVV10": -5.15, "optB88-vdW": -5.0, "RPBE": -3.49, "range": "1.66 eV, 36% of their mean size (0.35 eV without RPBE)", "signs": "agree"}, "desorption": {"about": "Whole, by detailed balance with an ideal gas, assuming that every collision sticks with no barrier, on 15 sites a nm². It may react sooner. The adsorbate's atoms vibrate harmonically on a rigid slab, with imaginary modes and those under 50 cm⁻¹ raised to that, which understates the entropy of what is loosely bound.", "°C": [200, 300, 400], "rev-vdW-DF2_zero_point_change_on_adsorbing_eV": 0.01, "free_energy_of_adsorption_at_10_Pa_eV": {"rev-vdW-DF2": [0.84, 1.08, 1.32], "r²SCAN+rVV10": [0.8, 1.04, 1.27], "optB88-vdW": [0.81, 1.05, 1.29]}, "log10_rate_constant_per_s": {"rev-vdW-DF2": [12.7, 13.2, 13.5], "r²SCAN+rVV10": [12.2, 12.8, 13.2], "optB88-vdW": [12.4, 12.9, 13.3], "range": [0.5, 0.4, 0.3]}, "unbound_at_this_structure_or_too_weakly_bound_for_a_rate_in": ["RPBE"]}, "in_rev-vdW-DF2": {"bonded": "I to 2 Mo", "bonds_to_the_slab_Å": {"I5–Mo(s)": [2.87, 2.87]}, "own_bonds_Å": {"F1–Si2": 1.59, "Si2–F3": 1.58, "Si2–F4": 1.58, "Si2–I5": 2.54}, "bader_charge_e": -0.02, "bader_charges_e": {"F1": -0.84, "Si2": 2.79, "F3": -0.85, "F4": -0.85, "I5": -0.27}, "work_function_eV": {"clean": 4.92, "with_it": 4.44}, "d_band_centre_of_the_bonded_atoms_when_clean_eV": -0.32, "largest_move_of_a_slab_atom_Å": 0.11, "wavenumbers_cm-1": "24 30 35 53 65 77 137 139 163 280 294 410 786 940 950", "poses_and_their_eV_above_it_on_the_structures_mesh": [["I to 2 Mo", 0.0], ["no bond to the slab", 0.08]], "structure_Å": "F1 0.00 0.00 4.45; Si2 -0.30 0.26 2.92; F3 -1.81 -0.12 2.63; F4 -0.06 1.79 2.61; I5 1.30 -1.22 1.60; Mo(s) 2.01 -0.02 -0.91; Mo(s) 0.15 -2.02 -0.91"}, "run_times": ["a search for a fragment's poses with the learned potential PET-MAD (59 atoms): 681 s on 16 vCPUs (Intel Xeon).", "relaxations with a learned potential, and not DFT (59 atoms): 12 s on one shared H100.", "rev-vdW-DF2 relaxation of a slab, 6 runs (54 to 59 atoms): 20 to 222 s each on 16 vCPUs (AMD EPYC, Intel Xeon).", "rev-vdW-DF2 single point on a slab, with a search for lower electronic states, 4 runs (54 to 59 atoms): 17 to 228 s each on 16 vCPUs (AMD EPYC, Intel Xeon).", "r²SCAN+rVV10 single point on a slab, with a search for lower electronic states, 2 runs (54 to 59 atoms): 51 to 109 s each on 16 vCPUs (AMD EPYC).", "optB88-vdW single point on a slab, with a search for lower electronic states, 2 runs (54 to 59 atoms): 41 to 63 s each on 16 vCPUs (Intel Xeon).", "RPBE single point on a slab, with a search for lower electronic states, 2 runs (54 to 59 atoms): 41 s each on 16 vCPUs (Intel Xeon).", "rev-vdW-DF2 force constants of an adsorbate by finite differences in the DFT code (59 atoms): 611 s on 16 vCPUs (Intel Xeon)."]}